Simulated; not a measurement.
{"formula": "MnCo2ZnC", "space_group": "P4/mmm", "property": "magnetic ground state among collinear orders", "method": {"name": "r²SCAN", "program": "dft", "known_error": "On metals of V to Ni other than oxides and halides in our tests, it told rightly whether a magnet has a net moment or is an antiferromagnet in 82 of 96, made strong magnets' net moments 14% too large on average, and gave moments to 13 of 22 that have no magnetic order. Its competing phases and elements may have used any of our builds. Put on one zero, their energies agreed within 0.13 meV per atom in nine of ten, but about one magnetic run in fifty ended in another state."}, "notes": ["The moments are spins alone, and a site's is that within a sphere whose radius is about 0.4 of its atom's shortest bond.", "Moments that are too large can reverse the polarisation's sign, as they do in iron.", "r²SCAN puts the magnetic metals Cr, Fe and Co too low in energy beside many of their compounds, so one that has been made can seem unstable, most of all where that element is among its competing phases.", "In our tests r²SCAN made most magnetic metals' net moments too large, a few by over half. A weak moment can be several times too large, and even a large one may not be real."], "caution": "Some of these results are doubtful; see the notes after them.", "structure": {"cell": {"a": 3.76, "c": 3.91}, "sites": [["Mn", "1a", 0, 0, 0], ["Co", "2e", 0, 0.5, 0.5], ["Zn", "1c", 0.5, 0.5, 0], ["C", "1b", 0, 0, 0.5]], "relaxed_in": "r²SCAN", "starting_structure": "a calculated one from the Alexandria database"}, "values": {"magnetic_order": "ferromagnetic", "kind_of_order_is_decided_in_this_method": true, "net_moment_μB_per_formula_unit": 5.72, "magnetisation_T": 1.21, "site_moments_μB": {"Mn": 2.89, "Co": 1.31, "Zn": -0.09, "C": -0.09}, "spin_polarisation_at_fermi_level_percent": -54, "list_of_orders": [{"order": "parallel spins", "energy_meV_per_magnetic_atom": 0}, {"order": "spins opposed in half of the Co–Co pairs at 2.66 Å, half of the Co–Mn pairs at 2.72 Å and all of the Mn–Mn pairs at 3.76 Å", "energy_meV_per_magnetic_atom": 12.2}, {"order": "spins opposed in half of the Co–Co pairs at 2.66 Å, 1/4 of the Co–Mn pairs at 2.72 Å and half of the Mn–Mn pairs at 3.76 Å", "energy_meV_per_magnetic_atom": 36}, {"order": "spins opposed in all of the Co–Co pairs at 2.66 Å, half of the Co–Mn pairs at 2.72 Å and none of the Mn–Mn pairs at 3.76 Å (0.6 μB on Co)", "energy_meV_per_magnetic_atom": 79}, {"order": "Co opposed to Mn (spins opposed in none of the Co–Co pairs at 2.66 Å, all of the Co–Mn pairs at 2.72 Å and none of the Mn–Mn pairs at 3.76 Å)", "energy_meV_per_magnetic_atom": 119}]}, "ground_state": {"method": "r²SCAN", "program": "dft", "energy_above_hull_meV_per_atom": 131}, "notes_on_the_results": {"notes": ["By their coarse meshes of k-points, the list's energies can be several meV off.", "The polarisation is averaged over about 0.1 eV, and is negative since it favours the minority spin.", "This is the lowest state found from 11 collinear starts. The list's distances and energies, per Mn or Co atom, are from rougher runs with fewer k-points, on the structure relaxed from parallel spins. With the two compared states relaxed and with the full k-points, the best other state lies 4.2 meV per Mn or Co atom higher. The list leaves out further states, from +42 up.", "The best other state, which lay at +12.2 meV per Mn or Co atom in the rougher runs, has relaxed into a structure that differs from the ground state's by a strain of up to 1.7%. A start with parallel spins that is relaxed from there reaches no clearly lower form."]}}